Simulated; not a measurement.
{"formula": "MnPd2O6", "space_group": "Pnnm", "property": "magnetic ground state among collinear orders", "method": {"name": "r²SCAN", "program": "dft", "known_error": "On insulators without a U in our tests, it told rightly whether a magnet has a net moment or is an antiferromagnet in 124 of 135, missed measured ordered moments by 0.4 μB on average, and gave an order to 9 of 22 that really have none. Its competing phases and elements may have used any of our builds. Put on one zero, their energies agreed within 0.13 meV per atom in nine of ten, but about one magnetic run in fifty ended in another state."}, "notes": ["The moments are spins alone, and a site's is that within a sphere whose radius is about 0.4 of its atom's shortest bond."], "caution": "Some of these results are doubtful; see the notes after them.", "values": {"magnetic_order": "antiferromagnetic", "kind_of_order_is_decided_in_this_method": true, "net_moment_μB_per_formula_unit": 0.0, "site_moments_μB": {"Mn": [2.42, -2.42]}, "list_of_orders_from_another_structure_or_filling": [{"order": "the ground state's order (spins opposed in half of the Mn–Mn pairs at 4.47 Å and half at 5.54 Å)", "energy_meV_per_magnetic_atom": -12.7}, {"order": "spins opposed in all of the Mn–Mn pairs at 4.47 Å and half at 5.54 Å", "energy_meV_per_magnetic_atom": -4.7}, {"order": "spins opposed in none of the Mn–Mn pairs at 4.47 Å and all at 5.54 Å", "energy_meV_per_magnetic_atom": -3.3}, {"order": "spins opposed in none of the Mn–Mn pairs at 4.47 Å and half at 5.54 Å", "energy_meV_per_magnetic_atom": -1.0}, {"order": "parallel spins", "energy_meV_per_magnetic_atom": 0}]}, "structure": {"cell": {"a": 4.383, "b": 4.546, "c": 9.039}, "sites": [["Mn", "2a", 0, 0, 0], ["Pd", "4e", 0, 0, 0.333], ["O", "4g", 0.26, 0.3357, 0], ["O", "8h", 0.2276, 0.8468, 0.1595]], "relaxed_in": "r²SCAN", "starting_structure": "a calculated one from the Alexandria database"}, "ground_state": {"method": "r²SCAN", "program": "dft", "energy_above_hull_meV_per_atom": 22}, "notes_on_the_results": {"notes": ["By their coarse meshes of k-points, the list's energies can be several meV off.", "The runs in the list of orders had another structure, spin state or filling of the orbitals than the ground state, so their energies don't measure the coupling of its spins.", "The crystal's relaxation began in space group P4_2/mnm with 18 atoms in the primitive cell, and didn't keep that symmetry.", "Spins are opposed in all of the Mn–Mn pairs at 4.38 Å and in none at 4.55 Å. The spins form (100) layers 2.2 Å apart, two up and two down.", "This is the lowest state found from 17 collinear starts. The list's distances and energies, per Mn, are from rougher runs with fewer k-points, on the structure to which parallel spins first relaxed. With the two compared states relaxed and with the full k-points, this state lies 4.7 meV per Mn below parallel spins. The list leaves out the state without moments, which lies at +1430.", "Parallel spins gain 138 meV per Mn by a distortion that changes the crystal's symmetry, to which an opposed order led, and the comparison allows for that.", "Without a U, the gap in r²SCAN of a compound with moments on an open d shell can be several times too narrow."]}}